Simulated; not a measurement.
{"formula": "K2Sb2TeS3", "space_group": "P1", "property": "spin–orbit splittings at the band edges", "method": {"name": "r²SCAN with spin–orbit coupling", "program": "dft", "known_error": "In our tests on 11 semiconductors with no atom heavier than tellurium, r²SCAN's split-off energies were typically 5% under the measured ones (in Carrier and Wei, arXiv:cond-mat/0403409), while its gaps are usually too narrow, and its spin splittings have had only one test against measurement (Sakano et al., arXiv:1205.3005)."}, "notes": ["The bands, and so the gap, were made self-consistent with spin–orbit coupling, with no atom moved.", "Coordinates of k are in the reciprocal axes of the conventional cell.", "The remaining notes are on the crystal's structure and ground state.", "The gap in r²SCAN+rVV10 is typically 20 to 30% too narrow, by our tests."], "structure": {"cell": {"a": 6.319, "b": 6.641, "c": 7.061, "alpha": 113.21, "beta": 107.14, "gamma": 94.88}, "sites": [["K", "1a", 0, 0, 0], ["K", "1a", 0.3003, 0.7039, 0.5009], ["Sb", "1a", 0.5637, 0.4327, 0.9836], ["Sb", "1a", 0.7157, 0.2395, 0.4394], ["Te", "1a", 0.9911, 0.4733, 0.9352], ["S", "1a", 0.3649, 0.2165, 0.5128], ["S", "1a", 0.4987, 0.0694, -0.0129], ["S", "1a", 0.7678, 0.6063, 0.432]], "relaxed_in": "r²SCAN+rVV10", "starting_structure": "a calculated one from the Open Quantum Materials Database"}, "values": {"r²SCAN_gap_without_the_coupling_eV": 1.33, "r²SCAN_gap_with_the_coupling_eV": 1.27, "valence_top_at": "near k = (−0.5, 0.47, 0.06)", "conduction_bottom_at": "near k = (0.49, 0.45, −0.57)", "valence_spin_splitting_meV": 27, "valence_spin_splitting_coefficient_α_eV_Å": 0.3, "conduction_spin_splitting_meV": 18, "conduction_spin_splitting_coefficient_α_eV_Å": 0.43}, "ground_state": {"method": "r²SCAN+rVV10", "program": "dft", "energy_above_hull_meV_per_atom": 29, "magnetic_order": "none"}, "notes_on_the_results": {"notes": ["Without the coupling, neither edge is a threefold level that lies clear of the other bands, so no split-off energy is given.", "Spins at the valence edge: the band's two branches lie 27 meV apart. The edge lies 0.058 Å⁻¹ from the zone-boundary point k = (0.5, −0.5, 0), where time reversal makes them meet, and 7.1 meV higher than the band there. Near that point they part by 2αk, with a linear coefficient α of 0.30 eV Å roughly along [1 0 1], 0.13 roughly along [1 −2 −3], and next to nothing at right angles to both. The spins mix Rashba's pattern with a radial one. Their component along any one axis makes up at most 83% of their squared length, with each direction of k weighted by its splitting squared. Rashba's pattern makes up 34% of the spins' squared length, with the same weights.", "Spins at the conduction edge: the band's two branches lie 18 meV apart. The edge lies 0.116 Å⁻¹ from the zone-boundary point k = (0.5, 0.5, −0.5), where time reversal makes them meet, and 7.3 meV lower than the band there. Near that point they part by 2αk, with a linear coefficient α of 0.43 eV Å roughly along [3 1 0], 0.14 roughly along [0 3 1], and next to nothing at right angles to both. The edge's offset is partly in a direction with less splitting, and parts the levels only as 0.025 Å⁻¹ would at the largest α. The spins mix Rashba's pattern with Dresselhaus's. Their component along any one axis makes up at most 90% of their squared length, with each direction of k weighted by its splitting squared. Rashba's pattern makes up 58% of the spins' squared length, with the same weights."]}, "run_times": {"this_property": ["r²SCAN single point (8 atoms, 48 k-points): 18 s on 4 vCPUs (Intel Xeon).", "r²SCAN single point (8 atoms, 180 k-points): 7 s on 16 vCPUs (AMD EPYC).", "r²SCAN single point with band energies (8 atoms, 48 k-points, bands at 155 k-points): 10 s on 16 vCPUs (Intel Xeon).", "r²SCAN single point with band energies, 3 runs (8 atoms, 48 k-points): from 22 s (bands at 15 k-points) to 28 s (bands at 47 k-points) on 4 vCPUs (Intel Xeon), summing to 72 s.", "r²SCAN+SOC single point with band energies (8 atoms, 48 k-points, with a search for the band edges over many further k-points): 73 s on 16 vCPUs (Intel Xeon).", "Together these used 30 vCPU-minutes."]}}